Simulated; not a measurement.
{"property": "binding of a point defect to a dislocation", "host": "GaAs", "host_structure": "zinc-blende", "dislocation": "perfect screw dislocation", "burgers_vector": "1/2⟨110⟩, 4.01 Å long", "line": "⟨110⟩", "form": "glide set, reconstructed with a double period, which in r²SCAN lies 0.04 eV/Å above the lowest form found", "defect": "S in place of As", "series": ["Substitutes for As, and its vacancy, at the perfect screw dislocation (glide set) in GaAs, by defect", "S in place of As at the dislocations of GaAs, by dislocation"], "definition": "The defect's energy in the perfect crystal less that at its best place found at the core, each over the same cell without it, so that a positive value means attraction. The defect is defined by the atoms added and removed, and may take any shape. The main value has the Fermi level at the middle of each method's own gap, and on each side the charge that HSE06 makes stable there, among those found. The cores' own bands keep their filling.", "cell": "A periodic cell of 576 atoms, 16.0 Å long along the line, has two straight dislocations of opposite sign. Each lies 20 Å from the nearest other, and the cell was strained to cancel its mean stress, except along the line. They were begun undissociated, and the cell is too small for widely split partials. One dislocation takes the defect.", "method": "Plane-wave PAW DFT in our DFT code, at 0 K, with no vibrations or spin–orbit coupling. Every run has a cutoff of 330 eV (the middle of its fade, and below the program's default for many elements), with our DFT code's larger frozen core for As, and Gaussian smearing of 0.01 eV. r²SCAN relaxed the structures, at its own lattice. The values in HSE06 and a dielectric-dependent r²SCAN hybrid (8.6% exact exchange, which is 1/ε∞ in r²SCAN) are single points on those. Each supercell's energy follows our DFT code's search for lower electronic states, magnetic ones included. The reference is a perfect supercell of 576 atoms with the same length along the line. Forces are under 0.02 eV/Å, at the k-point (¼, ¼, ¼). Charged cells have Kumagai and Oba's correction, with r²SCAN's static permittivity (a mean of 13.7), and the two cells are aligned by the potential at the atoms farthest from the cores. A charge counts only where our own test finds its carriers bound to the defect, and not spread through the cell or along a core. A carrier that only a hybrid's own relaxation would trap is missed.", "search": "At the core the learned potential PET-MAD made 63 relaxations, from unlike sites and from random leaps. At each charge of the main search another learned potential relaxed 43 starts. DFT relaxed 19 structures: the lowest of those and some sites picked for their strain or bonding, and at other charges its own lowest and some with a bond opened. The perfect crystal was searched likewise, with 3 in DFT.", "known_errors": "This kind of calculation missed its small check against measurements. In Si, r²SCAN binds neutral O 44% and neutral B 90% more strongly than measured, and neutral Au 53% more weakly, though measurements average over sites. A weaker check of sites, mostly against images of nitride alloys, passed with 9 of 10: in eight cases in GaN, AlN and diamond (four from one experiment) r²SCAN puts the solute on the observed side of the core, as its size alone would, and in GaN it picks the dislocation that gathers more Al, but not the one that gathers more Mg. Binding energies in other hosts, and the charge levels, are unchecked. In 15 repeats, a cell with 1.8 times the atoms changed r²SCAN's binding by 0.025 eV (3%) on average, and by up to 0.08 eV (20%) for a charged dopant in GaAs. In 5, a longer line changed it by 0.016 eV (1%) on average. In 29 random cases, two searches from different seeds, one twice as wide and neither with exchanges of atoms, gave main values within 0.05 eV in 25. For a vacancy and an interstitial in SiC they differed by 0.6 and 0.7 eV (19 and 66%). In 6 cases the energy at some charge differed by over 0.1 eV, so the other charges and the levels are less sure. On 67 bindings in 14 semiconductors, r²SCAN in VASP differed by 0.024 eV (2%) on average, and at most by 0.18 eV (43%), for Cu in InP. That leaves out five in which VASP ended in another spin state, and those in which it gave no value. In 58 tests of r²SCAN, PBEsol and RPBE on small cells, these settings gave forces within 0.5% of those at 600 eV with the default cores.", "charge": {"at_the_core": -1, "in_the_perfect_crystal": 1}, "binding_energy_eV": {"r²SCAN": 0.7, "HSE06": 0.63, "dielectric-dependent r²SCAN hybrid": 0.75}, "agreement": "All find attraction. They span 0.12 eV, or 17% of their mean size.", "by_charge": {"+1": {"r²SCAN at the core": "3 Ga at 2.33–2.36 Å, 0.0 μB", "r²SCAN in the perfect crystal": "4 Ga at 2.49 Å, 0.0 μB", "binding_eV": {"r²SCAN": 0.54, "HSE06": 0.57}}, "0": {"r²SCAN at the core": "3 Ga at 2.33–2.36 Å, 1.0 μB", "r²SCAN in the perfect crystal": "leaves electrons in a band"}, "−1": {"r²SCAN at the core": "3 Ga at 2.30–2.35 Å, 0.0 μB", "r²SCAN in the perfect crystal": "leaves electrons in a band"}, "−3": {"r²SCAN at the core": "changes the other dislocation's bonds, probably by passing carriers to it", "r²SCAN in the perfect crystal": "not calculated"}}, "charge_levels": {"about": "Transitions between the charges that count, in eV above the perfect crystal's valence edge, so with no shallow, hydrogen-like ones. HSE06 has only the charges that r²SCAN makes stable in or near its gap, at the core or in the crystal. The core's are given only within the window in which the clean core stays neutral, as judged by the clean array's bands and by opening a bond to trap two carriers. Here it's narrowed by a deeper trap, which separate runs found by relaxing a guest's charged form without the guest.", "r²SCAN": {"crystal's_gap": 0.96, "in_the_perfect_crystal": "none found", "window": [0.14, 0.79], "at_the_core": {"+1/−1": 0.4}, "binding_eV_with_the_Fermi_level_at_the_window's_ends": [0.54, 1.33]}, "HSE06": {"crystal's_gap": 1.36, "in_the_perfect_crystal": "none found", "window": [0.17, 1.1], "at_the_core": {"+1/−1": 0.65}, "binding_eV_with_the_Fermi_level_at_the_window's_ends": [0.57, 1.46]}}, "by_place": {"about": "r²SCAN's binding at each unlike place that it relaxed, with the charge +1 there and in the perfect crystal.", "columns": ["x from the core's middle (Å)", "y", "the clean site's volume (% over the crystal's)", "nearest atoms", "binding (eV)"], "rows": [[0.6, -0.4, 5.6, "3 Ga at 2.33–2.36 Å", 0.54], [0.6, -0.6, 5.6, "3 Ga at 2.30–2.40 Å", 0.4], [2.8, 2.8, 2.8, "3 Ga at 2.33–2.39 Å", 0.27], [-3.3, -0.3, 0.1, "4 Ga at 2.41–2.61 Å", 0.26], [-0.9, 3.2, 0.2, "4 Ga at 2.41–2.60 Å", 0.25], [4.1, -0.4, -3.6, "4 Ga at 2.40–2.58 Å", 0.18], [-9.9, -10.1, 0.2, "4 Ga at 2.48–2.50 Å", 0.01, "between the dislocations"]]}, "structures_in_r²SCAN": {"about": "Of the main states. Atoms are given in Å from the guest, with z along the line, and at the core y normal to {111}. The crystal's nearest neighbours are 2.45 Å apart. A Löwdin charge depends on its basis, and suits only a comparison of the two places.", "clean_core": {"period_ang": 8.02, "in_8.02_ang_of_line": {"rings_of_3_4_5_or_7_atoms": {"5": 4, "7": 8}, "atoms_without_their_four_usual_neighbours": {"As bonded to 1 As and 3 Ga": 2, "Ga bonded to 3 As and 1 Ga": 2}}, "shortest_and_longest_bonds_ang": {"Ga–As": [2.39, 2.62], "As–As": [2.59, 2.59], "Ga–Ga": [2.61, 2.61]}, "least_and_greatest_bond_angle_deg": [91, 127]}, "at_the_core": {"ang_from_the_core's_middle": 0.9, "clean_site's_Voronoi_volume_percent_over_the_crystal's": 5.6, "clean_site's_neighbours": {"As": 1, "Ga": 3}, "electron's_potential_energy_at_the_clean_site_over_the_far_atoms'_eV": -0.39, "nearest_atoms": "3 Ga at 2.30–2.35 Å", "ang_off_its_site": 0.64, "host_atoms_that_moved_over_0.3_bonds": 0, "Lowdin_charge_e": -0.16, "moment_added_to_the_cell_muB": 0.0, "charge_correction_eV": 0.05, "atoms": ["S 0.00 0.00 0.00", "Ga -1.73 1.13 1.02", "Ga 2.07 0.91 0.52", "Ga -0.18 -2.32 -0.34", "As -0.31 -0.04 -3.33", "As 3.23 0.12 -1.56", "As 0.94 -3.08 1.77", "As -1.63 3.39 -0.19", "As -3.92 0.21 0.41", "As 1.88 3.34 1.12", "As -2.52 -2.98 -0.96", "As 0.98 -3.15 -2.31", "Ga 1.90 0.88 -3.48", "As 3.20 0.10 2.50", "Ga -1.79 1.26 3.52", "Ga 0.66 4.20 -0.76"]}, "in_the_perfect_crystal": {"nearest_atoms": "4 Ga at 2.49 Å", "ang_off_its_site": 0.0, "host_atoms_that_moved_over_0.3_bonds": 0, "Lowdin_charge_e": -0.1, "moment_added_to_the_cell_muB": 0.0, "charge_correction_eV": 0.06, "atoms": ["S 0.00 0.00 0.00", "Ga 2.34 0.83 0.00", "Ga -1.17 0.83 2.03", "Ga 0.00 -2.49 0.00", "Ga -1.17 0.83 -2.03", "As -1.15 3.27 1.99", "As -1.15 3.27 -1.99", "As 2.29 3.27 0.00", "As -3.47 -0.01 1.99", "As -3.47 -0.01 -1.99", "As 3.45 -0.01 -2.01", "As 3.45 -0.01 2.01", "As 1.16 -3.25 2.01", "As 1.16 -3.25 -2.01", "As -2.32 -3.25 0.00", "As 0.01 -0.01 4.00", "As 0.01 -0.01 -4.00"]}}, "run_times": ["r²SCAN relaxation of the host alone in the dipole's cell, with a search for lower electronic states, in our DFT code (576 atoms): 50 s on one H100.", "a search of a defect's sites and shapes, with the learned potential PET-MAD, 2 runs (576 atoms): 141 to 211 s each on 16 vCPUs (AMD EPYC).", "r²SCAN relaxation of the defect in the dipole's cell, with a search for lower electronic states, in our DFT code, 14 runs (576 atoms): 46 to 104 s each on one H200.", "relaxations with a learned potential, and not DFT, 7 runs (576 atoms): 4 to 19 s each on one shared H100.", "r²SCAN relaxation of the defect in the dipole's cell, with a search for lower electronic states, in our DFT code, 5 runs (576 atoms): 53 to 318 s each on one H100.", "r²SCAN relaxation of the host after the guest has left, in the dipole's cell, with a search for lower electronic states, in our DFT code (576 atoms): 52 s on one H200.", "r²SCAN relaxation of the host after the guest has left, in the dipole's cell, with a search for lower electronic states, in our DFT code (576 atoms): 59 s on one H100.", "HSE06 single point of the defect in the dipole's cell, with a search for lower electronic states, in our DFT code, 2 runs (576 atoms): 94 to 98 s each on one H200.", "HSE06 single point of the host alone in the dipole's cell, with a search for lower electronic states, in our DFT code (576 atoms): 85 s on one H200.", "r²SCAN relaxation of carriers that the clean core traps, in the dipole's cell, with a search for lower electronic states, in our DFT code, 3 runs (576 atoms): 52 to 392 s each on one H200.", "HSE06 single point of carriers that the clean core traps, in the dipole's cell, with a search for lower electronic states, in our DFT code, 2 runs (576 atoms): 87 to 94 s each on one H200.", "r²SCAN relaxation of carriers that the clean core traps, in the dipole's cell, with a search for lower electronic states, in our DFT code (576 atoms): 57 s on one H100.", "dielectric-dependent r²SCAN hybrid single point of the defect in the dipole's cell, with a search for lower electronic states, in our DFT code (576 atoms): 119 s on one H200.", "dielectric-dependent r²SCAN hybrid single point of the host alone in the dipole's cell, with a search for lower electronic states, in our DFT code (576 atoms): 117 s on one H200.", "r²SCAN relaxation of the host alone in the perfect supercell, with a search for lower electronic states, in our DFT code (576 atoms): 41 s on one H100.", "r²SCAN relaxation of the defect in the perfect supercell, with a search for lower electronic states, in our DFT code, 3 runs (576 atoms): 45 to 90 s each on one H200.", "HSE06 single point of the defect in the perfect supercell, with a search for lower electronic states, in our DFT code (576 atoms): 91 s on one H200.", "HSE06 single point of the host alone in the perfect supercell, with a search for lower electronic states, in our DFT code (576 atoms): 87 s on one H200.", "dielectric-dependent r²SCAN hybrid single point of the defect in the perfect supercell, with a search for lower electronic states, in our DFT code (576 atoms): 111 s on one H200.", "dielectric-dependent r²SCAN hybrid single point of the host alone in the perfect supercell, with a search for lower electronic states, in our DFT code (576 atoms): 114 s on one H200."]}